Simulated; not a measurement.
{"formula": "BeS", "space_group": "F-43m", "property": "cell", "units": {"volume": "Å³ per atom", "a": "Å"}, "notes": ["A calculated cell leaves out zero-point and thermal expansion, unless its method names them.", "The starting structure is a measured one from the Crystallography Open Database, with 2 atoms in the primitive cell.", "A method without structure_from relaxed the crystal itself. Its time sums all of its runs on this crystal, with any search of magnetic orders. A method with structure_from starts from that ground state, whose runs its time leaves out, and so does one with relaxed_again_from, which then relaxes the crystal by its own method. Runs on elements and free atoms, which many crystals share, are mostly left out too. Machines differ, so like runs' times can differ severalfold. K-points are counted before symmetry."], "calculated": {"learned potentials": [{"method": "MACE-MPA-0 (a learned potential that was trained on PBE), at its own relaxed structure and not DFT's", "program": "UPET 0.3.1; MACE 0.3.16; ASE 3.30", "calculation": "a look by learned potentials", "values": {"volume": 14.35}, "vCPU_hours": 0.28, "longest_run": "The learned potentials MACE-MPA-0, PET-MAD, PET-OMat and PET-OMATPES, relaxation in each (32 atoms): 1.9 min on 4 vCPUs (AMD EPYC)", "time_is_shared_with": ["PET-MAD", "PET-OMATPES", "PET-OMat"]}, {"method": "PET-MAD (a learned potential that was trained on r²SCAN), at its own relaxed structure and not DFT's", "program": "UPET 0.3.1; MACE 0.3.16; ASE 3.30", "calculation": "a look by learned potentials", "values": {"volume": 14.43}, "vCPU_hours": 0.28, "longest_run": "The learned potentials MACE-MPA-0, PET-MAD, PET-OMat and PET-OMATPES, relaxation in each (32 atoms): 1.9 min on 4 vCPUs (AMD EPYC)", "time_is_shared_with": ["PET-OMATPES", "PET-OMat", "MACE-MPA-0"]}, {"method": "PET-OMat (a learned potential that was trained on PBE), at its own relaxed structure and not DFT's", "program": "UPET 0.3.1; MACE 0.3.16; ASE 3.30", "calculation": "a look by learned potentials", "values": {"volume": 14.5}, "vCPU_hours": 0.28, "longest_run": "The learned potentials MACE-MPA-0, PET-MAD, PET-OMat and PET-OMATPES, relaxation in each (32 atoms): 1.9 min on 4 vCPUs (AMD EPYC)", "time_is_shared_with": ["PET-MAD", "PET-OMATPES", "MACE-MPA-0"]}, {"method": "PET-OMATPES (a learned potential that was trained on r²SCAN), at its own relaxed structure and not DFT's", "program": "UPET 0.3.1; MACE 0.3.16; ASE 3.30", "calculation": "a look by learned potentials", "values": {"volume": 14.43}, "vCPU_hours": 0.28, "longest_run": "The learned potentials MACE-MPA-0, PET-MAD, PET-OMat and PET-OMATPES, relaxation in each (32 atoms): 1.9 min on 4 vCPUs (AMD EPYC)", "time_is_shared_with": ["PET-MAD", "PET-OMat", "MACE-MPA-0"]}], "the local density approximation": [{"method": "LDA", "program": "our DFT code", "values": {"volume": 13.79, "a": 4.796}, "vCPU_hours": 0.01, "longest_run": "Our DFT code, LDA single point with band energies (2 atoms, 7×7×7 k-mesh, bands at 15 k-points): 2 s on 4 vCPUs (Intel Xeon)"}], "GGAs": [{"method": "AM05", "program": "VASP 6.6.1", "values": {"volume": 14.25, "a": 4.849}}, {"method": "BLYP", "program": "our DFT code", "values": {"volume": 14.97, "a": 4.929}, "vCPU_hours": 0.01, "longest_run": "Our DFT code, BLYP relaxation (2 atoms, 7×7×7 k-mesh, 5 steps): 3 s on 4 vCPUs (Intel Xeon)"}, {"method": "PBE", "program": "VASP 6.6.1", "values": {"volume": 14.54, "a": 4.881}}, {"method": "PBE", "program": "our DFT code", "values": {"volume": 14.49, "a": 4.876}, "vCPU_hours": 0.011, "longest_run": "Our DFT code, PBE single point with band energies (2 atoms, 7×7×7 k-mesh, bands at 13 k-points): 2 s on 4 vCPUs (Intel Xeon)"}, {"method": "PBEsol", "program": "our DFT code", "values": {"volume": 14.15, "a": 4.838}, "vCPU_hours": 0.013, "longest_run": "Our DFT code, PBEsol relaxation (2 atoms, 7×7×7 k-mesh, 4 steps): 3 s on 4 vCPUs (Intel Xeon)"}, {"method": "PBEsol", "program": "VASP 6.6.1", "values": {"volume": 14.2, "a": 4.843}}, {"method": "revPBE", "program": "our DFT code", "values": {"volume": 14.78, "a": 4.909}, "vCPU_hours": 0.014, "longest_run": "Our DFT code, revPBE relaxation (2 atoms, 7×7×7 k-mesh, 5 steps): 5 s on 4 vCPUs (Intel Xeon)"}, {"method": "RPBE", "program": "our DFT code", "values": {"volume": 14.86, "a": 4.917}, "vCPU_hours": 0.011, "longest_run": "Our DFT code, RPBE relaxation (2 atoms, 7×7×7 k-mesh, 5 steps): 2 s on 4 vCPUs (Intel Xeon)"}], "GGAs with dispersion forces": [{"method": "BEEF-vdW", "program": "VASP 6.6.1", "values": {"volume": 14.57, "a": 4.885}}, {"method": "optB86b-vdW", "program": "VASP 6.6.1", "values": {"volume": 14.36, "a": 4.861}}, {"method": "optB88-vdW", "program": "VASP 6.6.1", "values": {"volume": 14.45, "a": 4.871}}, {"method": "PBE+D3", "program": "our DFT code", "values": {"volume": 13.96, "a": 4.816}, "vCPU_hours": 0.01, "longest_run": "Our DFT code, PBE+D3 single point with band energies (2 atoms, 7×7×7 k-mesh, bands at 6 k-points): 2 s on 4 vCPUs (Intel Xeon)"}, {"method": "rev-vdW-DF2", "program": "VASP 6.6.1", "values": {"volume": 14.36, "a": 4.861}}, {"method": "revPBE+D3", "program": "our DFT code", "values": {"volume": 13.67, "a": 4.782}, "vCPU_hours": 0.0078, "longest_run": "Our DFT code, revPBE+D3 relaxation (2 atoms, 7×7×7 k-mesh, 5 steps): 2 s on 4 vCPUs (Intel Xeon)"}, {"method": "rVV10", "program": "VASP 6.6.1", "values": {"volume": 14.59, "a": 4.887}}, {"method": "vdW-DF-cx", "program": "VASP 6.6.1", "values": {"volume": 14.39, "a": 4.864}}, {"method": "vdW-DF2", "program": "VASP 6.6.1", "values": {"volume": 14.99, "a": 4.932}}, {"method": "vdW-DF3-opt2", "program": "VASP 6.6.1", "values": {"volume": 14.28, "a": 4.853}}], "meta-GGAs": [{"method": "LAK", "program": "VASP 6.6.1", "values": {"volume": 14.65, "a": 4.894}}, {"method": "MS2", "program": "VASP 6.6.1", "values": {"volume": 14.26, "a": 4.849}}, {"method": "OFR2", "program": "VASP 6.6.1", "values": {"volume": 14.38, "a": 4.864}}, {"method": "revTPSS", "program": "VASP 6.6.1", "values": {"volume": 14.49, "a": 4.876}}, {"method": "r²SCAN", "program": "our DFT code", "values": {"volume": 14.43, "a": 4.869}, "vCPU_hours": 0.018, "longest_run": "Our DFT code, r²SCAN single point with band energies (2 atoms, 7×7×7 k-mesh, bands at 13 k-points): 3 s on 4 vCPUs (Intel Xeon)"}, {"method": "r²SCAN", "program": "VASP 6.6.1", "values": {"volume": 14.49, "a": 4.875}}, {"method": "r²SCAN", "program": "ABINIT 10.8.3", "values": {"volume": 14.45, "a": 4.872}}, {"method": "r²SCAN+D3", "program": "our DFT code", "values": {"volume": 14.2, "a": 4.843}, "vCPU_hours": 0.016, "longest_run": "Our DFT code, r²SCAN+D3 single point with band energies (2 atoms, 7×7×7 k-mesh, bands at 73 k-points): 3 s on 4 vCPUs (Intel Xeon)"}, {"method": "r²SCAN+D4", "program": "our DFT code", "values": {"volume": 14.28, "a": 4.852}, "vCPU_hours": 0.014, "longest_run": "Our DFT code, r²SCAN+D4 single point (2 atoms, 7×7×7 k-mesh, spin-polarised): 6 s on 4 vCPUs (Intel Xeon)"}, {"method": "r²SCAN+rVV10", "program": "our DFT code", "values": {"volume": 14.33, "a": 4.858}, "vCPU_hours": 0.016, "longest_run": "Our DFT code, r²SCAN+rVV10 single point (2 atoms, 7×7×7 k-mesh, spin-polarised): 3 s on 4 vCPUs (AMD EPYC 9R45)"}, {"method": "r²SCAN-L", "program": "VASP 6.6.1", "values": {"volume": 14.38, "a": 4.863}}, {"method": "SCAN", "program": "VASP 6.6.1", "values": {"volume": 14.37, "a": 4.862}}], "hybrid functionals": [{"method": "B3LYP", "program": "our DFT code", "values": {"volume": 14.69, "a": 4.898}, "vCPU_hours": 0.058, "longest_run": "Our DFT code, B3LYP single point with band energies (2 atoms, 6×6×6 k-mesh, bands at 2 k-points): 6 s on 16 vCPUs (Intel Xeon)"}, {"method": "HSE06", "program": "our DFT code", "values": {"volume": 14.3, "a": 4.855}, "vCPU_hours": 0.053, "longest_run": "Our DFT code, HSE06 relaxation (2 atoms, 5×5×5 k-mesh, 4 steps): 5 s on 16 vCPUs (AMD EPYC)"}, {"method": "HSE06", "program": "VASP 6.6.1", "values": {"volume": 14.38, "a": 4.863}}, {"method": "HSE06+D3", "program": "our DFT code", "values": {"volume": 13.8, "a": 4.797}, "vCPU_hours": 0.056, "longest_run": "Our DFT code, HSE06 single point with band energies (2 atoms, 6×6×6 k-mesh, bands at 1 k-point): 5 s on 16 vCPUs (AMD EPYC)"}, {"method": "HSEsol", "program": "our DFT code", "values": {"volume": 14.09, "a": 4.831}, "vCPU_hours": 0.38, "longest_run": "Our DFT code, HSEsol relaxation (2 atoms, 5×5×5 k-mesh, 4 steps): 46 s on 16 vCPUs (Intel Xeon)"}, {"method": "PBE0", "program": "our DFT code", "values": {"volume": 14.3, "a": 4.855}, "vCPU_hours": 0.061, "longest_run": "Our DFT code, PBE0 single point with band energies (2 atoms, 6×6×6 k-mesh, bands at 2 k-points): 8 s on 16 vCPUs (AMD EPYC)"}, {"method": "r²SCAN0", "program": "our DFT code", "values": {"volume": 14.32, "a": 4.856}, "vCPU_hours": 0.092, "longest_run": "Our DFT code, r²SCAN0 relaxation (2 atoms, 5×5×5 k-mesh, 4 steps): 12 s on 16 vCPUs (AMD EPYC)"}, {"method": "r²SCANh", "program": "our DFT code", "values": {"volume": 14.41, "a": 4.867}, "vCPU_hours": 0.076, "longest_run": "Our DFT code, r²SCANh relaxation (2 atoms, 5×5×5 k-mesh, 3 steps): 9 s on 16 vCPUs (AMD EPYC)"}]}}